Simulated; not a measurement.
{"formula": "Mg7Ga", "space_group": "P-6m2", "property": "relaxed structure and formation energy", "method": {"name": "r²SCAN", "program": "dft", "known_error": "On alloys and other crystals with few anions or none in our tests, it missed measured formation enthalpies by 0.05 eV per atom and volumes by 1.5% on average. Its competing phases and elements may have used any of our builds. Put on one zero, their energies agreed within 0.13 meV per atom in nine of ten, but about one magnetic run in fifty ended in another state."}, "notes": ["A learned potential took the relaxation's first steps, and DFT finished it. No distortion of lower symmetry was looked for, except any that an order of spins or orbitals brings, so the crystal may be unstable against one.", "The hull is built from a list of measured and predicted phases of these elements, in the same method. Most of those were relaxed by a learned potential and then loosely by DFT, which in a few left the potential's cell as it was.", "The states at the Fermi level are averaged over about 0.1 eV.", "A label such as Mg1 counts that element's sites, in the structure's order.", "The formation energy is relative to hcp Mg and α-Ga.", "Our list of phases has no other structure of this formula, so none was compared.", "The relaxed crystal is itself among the listed phases, one from the Materials Project."], "structure": {"cell": {"a": 6.246, "c": 5.071}, "sites": [["Mg", "1a", 0, 0, 0], ["Mg", "3j", 0.4977, 0.5023, 0], ["Mg", "3k", 0.8338, 0.1662, 0.5], ["Ga", "1d", "1/3", "2/3", 0.5]], "relaxed_in": "r²SCAN", "before_relaxation": {"source": "a calculated one from the Materials Project", "space_group": "P-6m2", "cell": {"a": 6.258, "c": 5.044}, "sites": [["Mg", "1a", 0, 0, 0], ["Mg", "3j", 0.4987, 0.5013, 0], ["Mg", "3k", 0.8335, 0.1665, 0.5], ["Ga", "1d", "1/3", "2/3", 0.5]]}}, "values": {"formation_energy_eV_per_atom": -0.025, "energy_above_hull_meV_per_atom": 37, "cohesive_energy_eV_per_atom": 1.88, "band_gap_eV": 0.0, "states_at_fermi_level_per_eV_per_atom": 0.35, "unenhanced_sommerfeld_coefficient_mJ_per_K2_per_mol_of_atoms": 0.82, "density_g_per_cm3": 2.33, "volume_Å3_per_atom": 21.41, "magnetic_order": "none", "dimensions_of_bonding": 3, "is_polar": false, "nearest_neighbours_Å": {"Mg–Mg": 3.08, "Mg–Ga": 3.1}, "neighbours": {"Mg1": "12 Mg (6 at 3.11 and 6 at 3.12 Å) [anticuboctahedron]", "Mg2": "10 Mg (2 at 3.08, 6 at 3.12 and 2 at 3.17 Å) and 2 Ga at 3.10 Å [anticuboctahedron]", "Mg3": "10 Mg (4 at 3.11, 4 at 3.12 and 2 at 3.13 Å) and 2 Ga at 3.12 Å [anticuboctahedron]", "Ga": "12 Mg (6 at 3.10 and 6 at 3.12 Å) [anticuboctahedron]"}, "lowest_mixture_of_other_formulas": [{"formula": "Mg", "share_of_atoms": 0.562}, {"formula": "Mg5Ga2", "space_group": "Ibam", "share_of_atoms": 0.438, "formation_energy_eV_per_atom": -0.142, "structure_is_from": "the Materials Project"}], "energy_above_that_mixture_meV_per_atom": 37}, "notes_on_the_results": {"notes": ["No moments survive from a start with parallel spins."]}, "run_times": {"relaxation_and_ground_state": ["The learned potential PET-MAD, first guess at the structure, which DFT may not use (8 atoms): 15 s on 4 vCPUs (AMD EPYC).", "r²SCAN single point, 3 runs (8 atoms): from 4 s (252 k-points, light settings) to 12 s (252 k-points, spin-polarised, light settings) on 4 vCPUs, summing to 22 s.", "r²SCAN relaxation, 2 runs (8 atoms): 14 s (288 k-points, 7 steps) and 20 s (640 k-points, 4 steps) on 4 vCPUs (AMD EPYC).", "r²SCAN single point with band energies (8 atoms, 392 k-points, bands at 136 k-points): 17 s on 4 vCPUs (AMD EPYC 9R45).", "Together these used 5.9 vCPU-minutes."]}}